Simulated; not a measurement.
{"formula": "SrFe3(P2O7)2", "space_group": "P2_1/c", "property": "surface energy and band edges", "of": {"face": "(1 0 0)", "termination": "O (out of PO), with half a plane of Sr at 0.68 Å, P (out of PO) at 1.40 Å and O at 1.50 Å beneath it as cut"}, "method": {"name": "r²SCAN+U (U = 2.5 eV on Fe) on a slab", "program": "dft", "known_error": "Magnets with a gap are untested, and on ten faces of other crystals ionisation energies were on average 0.8 eV too low in r²SCAN and 0.4 eV off in HSE06, and up to 1.7 and 1.1 too low. No slab in those tests had a U."}, "notes": ["The slab was started in the crystal's magnetic order, and no other was tried at the face.", "The band edges are the crystal's own, and leave out the face's states in the gap.", "The moments are sizes, for each element's outermost atoms, however deep those lie. Each is within a sphere whose radius is about 0.4 of its atom's shortest bond, so a change in that bond at the face changes the value by that alone.", "The cut isn't flat, but goes round some atoms.", "The cut breaks 10.7 Sr–O (2.58 to 2.74 Å) and 5.4 Fe–O (2.08 Å) bonds per nm², for the two new faces together.", "The slab is bare and stoichiometric. A learned potential (PET-OMat) chose its cut and starting positions, from which r²SCAN+U relaxed it, with its middle held. A reconstruction may have been missed.", "The remaining notes are on the crystal's structure and ground state.", "In our tests on oxides, the gap in r²SCAN with a U missed measured ones by 0.5 eV on average, and was about as often too wide as too narrow.", "r²SCAN+U can choose the wrong magnetic order, or give one to a crystal that really has none."], "caution": "Some of these results are doubtful; see the notes after them.", "structure": {"cell": {"a": 7.569, "b": 7.756, "c": 9.605, "beta": 112.14}, "sites": [["Sr", "2a", 0, 0, 0], ["Fe", "2b", 0.5, 0, 0], ["Fe", "4e", 0.3104, 0.1236, 0.4715], ["P", "4e", 0.1026, 0.0544, 0.7033], ["P", "4e", 0.3875, 0.7048, 0.1932], ["O", "4e", 0.0971, 0.5108, 0.8049], ["O", "4e", 0.1171, 0.1789, 0.5876], ["O", "4e", 0.184, 0.6302, 0.1794], ["O", "4e", 0.2245, 0.1116, 0.865], ["O", "4e", 0.3416, 0.6246, 0.6099], ["O", "4e", 0.4713, 0.578, 0.1141], ["O", "4e", 0.5002, 0.7163, 0.3618]], "relaxed_in": "r²SCAN+U (U = 2.5 eV on Fe)", "starting_structure": "a calculated one from the Materials Project", "slab": {"atoms": 132, "thickness_A": 21.0, "surface_cell": {"a": 7.76, "b": 9.61, "gamma": 90.0}}}, "values": {"surface_energy_J_per_m2": 0.8, "ionisation_energy_eV": 5.65, "electron_affinity_eV": 2.3, "gap_at_face_eV": 3.04, "filled_surface_states_above_valence_top_eV": 0.11, "empty_surface_states_below_conduction_bottom_eV": 0.2, "tensile_surface_stress_averaged_over_directions_N_per_m": 0.3, "outer_atoms_move_out_from_slab_middle_A": {"O": {"least": -0.11, "greatest": 0.01}}, "moment_within_spheres_of_topmost_atoms_μB": {"Fe": 3.37}, "their_moment_within_spheres_in_the_crystal_μB": {"Fe": 3.48}}, "ground_state": {"method": "r²SCAN+U", "program": "dft", "energy_above_hull_meV_per_atom": 0, "magnetic_order": "antiferromagnetic"}, "notes_on_the_results": {"notes": ["Those differ slightly, which adds to the error of any difference between the runs, and can by itself fail a check.", "A calculation of the band edges in HSE06 failed.", "In the slab's middle, the orbitals that have a U started from the crystal's own filling. Near its faces they went on from a thinner slab's, which had started from that too. The free atoms were slightly shaken. Some or all of the outer Fe ions ended in another filling than the crystal's. The outer ions' other fillings weren't searched, and one may lie lower.", "Another cut of this face gives 0.89 J/m²."]}, "run_times": {"this_property": ["The learned potential PET-OMat, first guess at the structure, which DFT may not use (44 atoms): 9 s on 4 vCPUs (AMD EPYC).", "The learned potential PET-OMat, screening and relaxations of candidate slabs, 4 runs: from 3.8 min (at most 96 atoms, 1 face) to 16 min (at most 200 atoms, 7 faces) on 16 vCPUs, summing to 34 min.", "r²SCAN+U relaxation in a fixed cell, with its SCF unconverged, 2 runs (88 atoms, 6 k-points, spin-polarised, cell with vacuum): 22 min each on 16 vCPUs (AMD EPYC).", "r²SCAN+U relaxation in a fixed cell, 2 runs (88 atoms, 6 k-points, spin-polarised, cell with vacuum, 9 steps): 92 to 95 min each on 32 vCPUs (AMD EPYC).", "r²SCAN+U single point, 13 runs (spin-polarised): from 29 s (44 atoms, 36 k-points) to 4.1 min (132 atoms, 9 k-points, cell with vacuum) on 16 vCPUs (AMD EPYC), summing to 23 min.", "r²SCAN+U relaxation in a fixed cell, 8 runs (spin-polarised): from 66 s (44 atoms, 36 k-points, 7 steps) to 16 min (88 atoms, 6 k-points, cell with vacuum, 11 steps) on 16 vCPUs (AMD EPYC), summing to 45 min.", "r²SCAN+U single point with band energies, 5 runs (spin-polarised): from 21 s (44 atoms, 12 k-points, bands at 1 k-point) to 8.2 min (132 atoms, 9 k-points, bands at 17 k-points, cell with vacuum) on 16 vCPUs (AMD EPYC), summing to 23 min.", "HSE06 single point with band energies (44 atoms, 12 k-points, bands at 4 k-points, spin-polarised): 2.7 min on 16 vCPUs (AMD EPYC).", "HSE06 single point, with its SCF unconverged, 4 runs (88 atoms, 4 k-points, spin-polarised, cell with vacuum): 14 to 25 min each on 32 vCPUs (AMD EPYC), summing to 74 min.", "HSE06 single point, 2 runs (88 atoms, 4 k-points, spin-polarised, cell with vacuum): 2.5 to 3.2 h each on 32 vCPUs (AMD EPYC).", "Together these used 366 vCPU-hours.", "These runs were for 4 cuts of its faces together."]}}